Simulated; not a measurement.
{"formula": "KLiRhF5", "space_group": "C2/c", "property": "effective masses", "method": {"name": "r²SCAN without spin–orbit coupling or phonons, as the bare bands' conductivity masses, averaged over each edge's carriers at 300 K", "program": "The DFT code and BoltzTraP2 26.3.1"}, "notes": ["A carrier's mass is the harmonic mean over directions.", "The distance to the next band is the least at one k-point, among the states within 0.1 eV of the edge.", "Values are capped at 50 mₑ. A heavier mass is only rough, and the interpolation's noise can make it far too light.", "Coordinates of k are in the reciprocal axes of the conventional cell.", "The remaining notes are on the crystal's structure and ground state.", "In our tests on compounds of Rh, Ir, Pd, Pt or Au with oxygen or a halogen, the gap in r²SCAN was typically 30 to 50% narrower than HSE06's, which may itself be too wide."], "caution": "Some of these results are doubtful; see the notes after them.", "values": {"electron_mass_mₑ": 2.5, "electron_masses_by_direction_mₑ": {"along c": 0.85, "normal to the bc plane": "over 50", "along b": "over 50"}, "electron_density_of_states_mass_mₑ": 9.5, "effective_density_of_conduction_states_at_300_K_per_cm3": 7.4e+20, "conduction_bottom_at": "zone-boundary point k = (0, 1, 0)", "distance_to_the_next_conduction_band_eV": 0.81, "hole_mass_mₑ": 4.6, "hole_masses_by_direction_mₑ": {"along c": 1.6, "normal to the bc plane": "over 50", "along b": "over 50"}, "hole_density_of_states_mass_mₑ": 14, "effective_density_of_valence_states_at_300_K_per_cm3": 1.4e+21, "valence_top_at": "zone-boundary point k = (0.5, 0.5, 0)", "distance_to_the_next_valence_band_eV": 0.06}, "structure": {"cell": {"a": 6.834, "b": 9.589, "c": 7.373, "beta": 112.22}, "sites": [["K", "4e", 0, 0.3444, 0.25], ["Li", "4e", 0, 0.6923, 0.25], ["Rh", "4a", 0, 0, 0], ["F", "4e", 0, 0.0752, 0.25], ["F", "8f", 0.094, 0.1905, 0.6006], ["F", "8f", 0.205, 0.431, 0.923]], "relaxed_in": "r²SCAN", "starting_structure": "a calculated one from the Alexandria database"}, "ground_state": {"method": "r²SCAN", "program": "dft", "energy_above_hull_meV_per_atom": 22, "magnetic_order": "none"}, "notes_on_the_results": {"notes": ["Electrons, whose edge lies at the zone-boundary point k = (0, 1, 0): 0.85 mₑ along c, 150 normal to the bc plane and 190 along b, with a harmonic mean of 2.53. Their density-of-states mass, with all bands and valleys, is 9.51 mₑ. At the edge's own wavevector, the next band lies 0.89 eV higher. Among the states within 0.1 eV of the edge, that vertical distance falls to about 0.81 eV.", "Holes, whose edge lies at the zone-boundary point k = (0.5, 0.5, 0): 1.57 mₑ along c, 120 normal to the bc plane and over 930 along b, with a harmonic mean of 4.64. Their density-of-states mass, with all bands and valleys, is 14.3 mₑ. At the edge's own wavevector, the next band lies 0.16 eV lower. Among the states within 0.1 eV of the edge, that vertical distance falls to about 0.06 eV.", "The gap of these bands, 1.68 eV, is well under HSE06's with spin–orbit coupling, 3.51, but HSE06 can overstate the gaps of such compounds, so either may be the nearer."], "on_the_method": {"known_error": "We have no test on bands as narrow as its holes', whose masses depend strongly on the functional, and whose real carriers often hop as small polarons."}}, "run_times": {"this_property": ["r²SCAN single point with band energies, 5 runs (16 atoms, 45 k-points): from 6 s (bands at 77 k-points) to 25 s (bands at 320 k-points) on 16 vCPUs, summing to 87 s.", "r²SCAN single point with band energies (16 atoms, 45 k-points, bands at 1 k-point): 7 s on 4 vCPUs (Intel Xeon).", "BoltzTraP2, band interpolation and Boltzmann transport (16 atoms, 7 bands, 589 irreducible k-points): 9 s on 4 vCPUs (AMD EPYC).", "Together these used 24 vCPU-minutes."]}}